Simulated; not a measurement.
{"formula": "CsAlP2Se3S4", "space_group": "C2", "property": "refractive index and optical absorption", "method": {"name": "r²SCAN+rVV10 by independent particles, moved to HSE06's gap, without excitons, local fields, phonons or spin–orbit coupling", "program": "dft", "known_error": "In our tests on 54 crystals with direct gaps over 1.2 eV, it missed the refractive index measured below the gap by 3% on average, while Abbe numbers were about a quarter too high, and absorption near the edge was often only half the measured."}, "notes": ["Local fields, which are strong in a molecule or a molecular ion, would lower the index most along its bonds, and can halve the birefringence.", "The onsets share the error of HSE06's gap. In our tests on 150 semiconductors to which it gave 1 to 4 eV, HSE06 missed the measured gap by 0.3 eV on average, and was up to about 1 eV too narrow in ionic ones.", "The remaining notes are on the crystal's structure and ground state.", "The gap in r²SCAN+rVV10 is typically 20 to 30% too narrow, by our tests."], "structure": {"cell": {"a": 8.893, "b": 9.675, "c": 6.899, "beta": 96.87}, "sites": [["Cs", "2a", 0, 0, 0], ["Al", "2b", 0, 0.6119, 0.5], ["P", "4c", 0.204, 0.2665, 0.5765], ["Se", "2b", 0, 0.1231, 0.5], ["Se", "4c", 0.1542, 0.6384, 0.2132], ["S", "4c", 0.143, 0.4416, 0.7065], ["S", "4c", 0.1774, 0.7833, 0.6554]], "relaxed_in": "r²SCAN+rVV10", "starting_structure": "a calculated one from the Open Quantum Materials Database"}, "values": {"refractive_index_at_long_wavelengths": 2.29, "electronic_permittivity": 5.25, "refractive_index_at_589_nm": 2.43, "refractive_index_at_589_nm_by_polarisation": {"along c": 2.28, "along b": 2.42, "perpendicular to the bc plane": 2.57}, "birefringence_at_long_wavelengths": 0.21, "birefringence_at_589_nm": 0.292, "abbe_number": 11, "onset_of_direct_absorption_at_1_per_μm_eV": 2.96, "onset_above_band_gap_eV": 0.01, "onset_of_direct_absorption_at_10_per_μm_eV": 3.26, "direct_absorption_at_589_nm_per_μm": 0, "efficiency_of_an_ideal_solar_cell_0.5_μm_thick_by_direct_absorption_percent": 4.9}, "ground_state": {"method": "r²SCAN+rVV10", "program": "dft", "energy_above_hull_meV_per_atom": 2, "magnetic_order": "none"}, "notes_on_the_results": {"notes": ["Every transition is moved up by 0.63 eV, which makes the least direct gap 2.95 eV, as in HSE06. That is also its band gap.", "The transition across r²SCAN+rVV10's least direct gap, at Γ, is allowed: its Kane energy 2|p|²/m is 1.50 eV, as a mean over polarisations.", "Some polarisation reaches 1 per μm at 2.95 eV, and at 3.25 eV all of them do, a spread of 0.29 eV. The first polarisation lies at 26° from a and the last along b, 90° apart.", "Up to 10 eV, the mean ε₂, smoothed by 0.1 eV, has a peak of 7.2 at 8.3 eV.", "Sunlight (AM1.5G) offers 2.1 mA/cm² above the band gap of 2.95 eV, of which a film 500 nm thick on a mirror, with no reflection at its front, absorbs 2.0. With only the radiative loss of a perfect absorber with that gap, a film's efficiency would be 4.9%."]}, "run_times": {"this_property": ["HSE06 single point with band energies (11 atoms, 45 k-points, bands at 5 k-points): 31 s on 16 vCPUs (Intel Xeon).", "r²SCAN+rVV10 single point with independent-particle optics (11 atoms, 60 k-points, 30-point k-mesh for the optics, 101 bands, k·p interpolation between the k-points): 90 s on 4 vCPUs (Intel Xeon).", "r²SCAN+rVV10 single point with independent-particle optics (11 atoms, 60 k-points, 1 k-point for the optics, 21 empty bands): 74 s on 4 vCPUs (Intel Xeon).", "Together these used 19 vCPU-minutes."]}}